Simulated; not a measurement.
{"formula": "CsRb3Mg2Sn2", "space_group": "Pm", "property": "orbital make-up of the electronic states", "method": {"name": "r²SCAN, with Löwdin's projections of the states", "program": "our DFT code", "known_error": "In our tests on 61 crystals, our DFT code and VASP agreed within 0.05 eV on a centre and 1 point on a share nine times in ten, but another choice of orbitals often changes a share by 10 to 60% of itself, and typically moves a centre by 0.1 eV, or by 0.3 for an early metal's d and 0.7 for a metal's p."}, "notes": ["Our DFT code projects the states on free atoms' orbitals, made orthogonal by Löwdin's method, and our own script averages over energy, so counts and shares are approximate.", "A shell's centre is the mean energy of the middle 80% of its filled states, over all its element's atoms, and its marks are the means around their 10% and 90% points. Its count includes its share of the bonds, so a formally empty shell has one too.", "Energies are from the valence-band top, and states are counted down to −17 eV. A shell may have gaps between its marks, so its centre is a mean and needn't be a level. Weight in a distant band can pull a mark far out, and the centre too.", "The shares of the highest filled and the lowest empty state are means over any states that are degenerate with them. Those within 0.3 eV can differ, since a flatter band nearby can outweigh that state.", "The empty d shell of Cs isn't projected on, so the other atoms' shares take in part of that weight.", "These states are calculated without spin–orbit coupling, which would split Cs 5p, Rb 4p and Sn 5p."], "caution": "Some of these results are doubtful; see the notes after them.", "values": {"filled_shells": {"Cs 5p": {"electrons_per_atom": 6.0, "centre_eV": -9.91, "lower_mark_eV": -9.9, "upper_mark_eV": -9.9}, "Rb 4p": {"electrons_per_atom": 6.0, "centre_eV": -12.57, "lower_mark_eV": -12.7, "upper_mark_eV": -12.4}, "Sn 5s": {"electrons_per_atom": 1.7, "centre_eV": -6.37, "lower_mark_eV": -6.7, "upper_mark_eV": -4.0}, "Sn 5p": {"electrons_per_atom": 4.1, "centre_eV": -0.75, "lower_mark_eV": -2.2, "upper_mark_eV": -0.2}}, "shares_within_0.3_eV_of_the_valence_band_top_percent": {"Sn 5p": 84, "the rest": 16}, "shares_within_0.3_eV_of_the_conduction_band_bottom_percent": {"Sn 5p": 18, "Sn 5s": 2, "the rest": 80}, "shares_of_the_highest_filled_state_percent": {"Sn 5p": 88, "the rest": 12}, "shares_of_the_lowest_empty_state_percent": {"Sn 5s": 16, "Sn 5p": 14, "the rest": 70}}, "structure": {"cell": {"a": 7.29, "b": 6.745, "c": 7.497, "beta": 104.75}, "sites": [["Cs", "1a", 0, 0, 0], ["Rb", "1a", 0.3424, 0, 0.6679], ["Rb", "1b", 0.0772, 0.5, 0.3886], ["Rb", "1b", 0.7355, 0.5, 0.7228], ["Mg", "2c", 0.5417, 0.2501, 0.1968], ["Sn", "1a", 0.7783, 0, 0.4499], ["Sn", "1b", 0.3011, 0.5, 0.9465]], "relaxed_in": "r²SCAN", "starting_structure": "a calculated one from the Open Quantum Materials Database"}, "ground_state": {"method": "r²SCAN", "program": "our DFT code", "energy_above_hull_meV_per_atom": 3, "magnetic_order": "none"}, "notes_on_the_results": {"notes": ["The highest energy at which Cs 5p holds most of the states is −9.85 eV, and the next band begins 3.00 eV above that. The highest energy at which Rb 4p holds most of the states is −12.40 eV, and the next band begins 2.45 eV above that.", "The rest of the states lies in shells that aren't named, such as most elements' outer s, or in no orbital, as between the atoms. At the conduction-band bottom it is so large that the named shells are a poor description. Most metals' empty p shells aren't projected on, so their neighbours' counts and shares take in part of that weight.", "The remaining notes are on the crystal's structure and ground state.", "In r²SCAN, a gap as narrow as this crystal's is often half the real one, or less."]}, "run_times": {"this_property": ["Our DFT code, r²SCAN single point with density of states (8 atoms, 80 k-points, 576-point k-mesh for the density of states): 62 s on 16 vCPUs (Intel Xeon)."]}}